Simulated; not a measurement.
{"formula": "ZrSi2", "space_group": "Fddd", "property": "orbital make-up of the electronic states", "method": {"name": "r²SCAN, with Löwdin's projections of the states", "program": "our DFT code", "known_error": "In our tests on 61 crystals, our DFT code and VASP agreed within 0.05 eV on a centre and 1 point on a share nine times in ten, but another choice of orbitals often changes a share by 10 to 60% of itself, and typically moves a centre by 0.1 eV, or by 0.3 for an early metal's d and 0.7 for a metal's p."}, "notes": ["Our DFT code projects the states on free atoms' orbitals, made orthogonal by Löwdin's method, and our own script averages over energy, so counts and shares are approximate.", "A shell's centre is the mean energy of the middle 80% of its filled states, over all its element's atoms, and its marks are the means around their 10% and 90% points. Its count includes its share of the bonds, so a formally empty shell has one too.", "Energies are from the Fermi level, and states are counted down to −17 eV. A shell may have gaps between its marks, so its centre is a mean and needn't be a level. Weight in a distant band can pull a mark far out, and the centre too.", "Densities of states are of both spins, and are converged to about 5%, except beside narrow peaks and in dips. Those at the Fermi level are averaged over about 0.1 eV, so beside a steep edge they take in its tail.", "The rest of the states lies in shells that aren't named, such as most elements' outer s, or in no orbital, as between the atoms. Most metals' empty p shells aren't projected on, so their neighbours' counts and shares take in part of that weight."], "structure": {"origin_choice": 2, "cell": {"a": 5.105, "b": 8.697, "c": 8.968}, "sites": [["Zr", "8a", 0.125, 0.125, 0.125], ["Si", "16f", 0.125, 0.4723, 0.125]], "relaxed_in": "r²SCAN", "starting_structure": "a calculated one from the Alexandria database"}, "values": {"filled_shells": {"Zr 4d": {"electrons_per_atom": 3.3, "centre_eV": -2.19, "lower_mark_eV": -6.8, "upper_mark_eV": -0.5}, "Si 3p": {"electrons_per_atom": 2.7, "centre_eV": -3.21, "lower_mark_eV": -8.1, "upper_mark_eV": -0.9}}, "states_at_the_fermi_level_per_eV_per_atom": 0.32, "mean_states_per_eV_per_atom_in_ranges_from_the_fermi_level": {"−1.5 to 0 eV": 0.66, "−0.3 to 0 eV": 0.36, "0 to 0.3 eV": 0.28, "0 to 1.5 eV": 0.29}, "shares_at_the_fermi_level_percent": {"Zr 4d": 60, "Si 3p": 32, "the rest": 8}, "states_at_the_fermi_level_per_eV_per_atom_of_its_element": {"Zr 4d": 0.57, "Si 3p": 0.15}}, "ground_state": {"method": "r²SCAN", "program": "our DFT code", "energy_above_hull_meV_per_atom": 131, "magnetic_order": "none"}, "notes_on_the_results": {"notes": ["Within 1.5 eV of the Fermi level the density of states, per eV and atom and averaged over about 0.1 eV, is highest (0.91) at −1.15 eV. It stays above half of that from −2.63 to −0.38 eV, which reaches beyond those 1.5 eV. Within 1.5 eV of the Fermi level it is lowest (0.18) at +0.55 eV.", "The remaining notes are on the crystal's structure and ground state.", "The crystal lies 131 meV per atom above another structure of this formula, a measured one (COD 1532424) in space group Cmcm."]}, "run_times": {"this_property": ["Our DFT code, r²SCAN single point with density of states (6 atoms, 9×9×9 k-mesh, 17×17×17 k-mesh for the density of states): 15 s on 16 vCPUs (AMD EPYC)."]}}